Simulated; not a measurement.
{"formula": "Li2CaHfCl8", "space_group": "P-1", "property": "orbital make-up of the electronic states", "method": {"name": "r²SCAN+rVV10, with Löwdin's projections of the states", "program": "our DFT code", "known_error": "In our tests on 61 crystals, our DFT code and VASP agreed within 0.05 eV on a centre and 1 point on a share nine times in ten, but another choice of orbitals often changes a share by 10 to 60% of itself, and typically moves a centre by 0.1 eV, or by 0.3 for an early metal's d and 0.7 for a metal's p."}, "notes": ["Our DFT code projects the states on free atoms' orbitals, made orthogonal by Löwdin's method, and our own script averages over energy, so counts and shares are approximate.", "A shell's centre is the mean energy of the middle 80% of its filled states, over all its element's atoms, and its marks are the means around their 10% and 90% points. Its count includes its share of the bonds, so a formally empty shell has one too.", "Energies are from the valence-band top, and states are counted down to −17 eV. A shell may have gaps between its marks, so its centre is a mean and needn't be a level. Weight in a distant band can pull a mark far out, and the centre too.", "The shares of the highest filled and the lowest empty state are means over any states that are degenerate with them. Those within 0.3 eV can differ, since a flatter band nearby can outweigh that state.", "The rest of the states lies in shells that aren't named, such as most elements' outer s, or in no orbital, as between the atoms. Most metals' empty p shells aren't projected on, so their neighbours' counts and shares take in part of that weight.", "The empty d shell of Ca is projected on for the shares, and not for the counts.", "The d shell of Ca is wide enough to take in part of the neighbours' states, so its weight in the filled states can be too high.", "These states are calculated without spin–orbit coupling, which would split Hf 5d.", "The remaining notes are on the crystal's structure and ground state.", "The gap of a halide in r²SCAN+rVV10 is typically 25 to 35% too narrow, by our tests."], "structure": {"cell": {"a": 6.336, "b": 6.378, "c": 7.882, "alpha": 72.37, "beta": 88.96, "gamma": 78.58}, "sites": [["Li", "2i", 0.4595, 0.3512, 0.1857], ["Ca", "1a", 0, 0, 0], ["Hf", "1b", 0, 0, 0.5], ["Cl", "2i", 0.1226, 0.2231, 0.6676], ["Cl", "2i", 0.1007, 0.2524, 0.2129], ["Cl", "2i", 0.356, 0.7625, 0.5347], ["Cl", "2i", 0.3924, 0.7402, 0.0609]], "relaxed_in": "r²SCAN+rVV10", "starting_structure": "a calculated one from the Alexandria database"}, "values": {"filled_shells": {"Hf 5d": {"electrons_per_atom": 2.4, "centre_eV": null, "lower_mark_eV": null, "upper_mark_eV": -1.8}, "Cl 3p": {"electrons_per_atom": 5.6, "centre_eV": -1.44, "lower_mark_eV": -2.9, "upper_mark_eV": -0.3}}, "shares_within_0.3_eV_of_the_valence_band_top_percent": {"Cl 3p": 98, "Ca 3d": 1, "the rest": 1}, "shares_within_0.3_eV_of_the_conduction_band_bottom_percent": {"Hf 5d": 74, "Cl 3p": 14, "Ca 3d": 4, "the rest": 7}, "shares_of_the_highest_filled_state_percent": {"Cl 3p": 99, "the rest": 1}, "shares_of_the_lowest_empty_state_percent": {"Hf 5d": 72, "Cl 3p": 11, "Ca 3d": 7, "the rest": 10}}, "ground_state": {"method": "r²SCAN+rVV10", "program": "our DFT code", "energy_above_hull_meV_per_atom": 50, "magnetic_order": "none"}, "notes_on_the_results": {"notes": ["Part of Hf 5d lies far down, among the s bands, which pull its lower mark down to −13.8 eV, and can pull its centre too, which comes out at −3.78 eV, so neither is given as a value."]}, "run_times": {"this_property": ["Our DFT code, r²SCAN+rVV10 single point with density of states, 2 runs (12 atoms, 80 k-points, 720-point k-mesh for the density of states): 81 to 89 s each on 16 vCPUs (Intel Xeon).", "Of these, the runs added for the analysis of the shells (methods run: r²SCAN+rVV10) used 22 vCPU-minutes.", "Of these, the runs added for the analysis of the band edges (methods run: r²SCAN+rVV10) used 24 vCPU-minutes.", "A calculation may also rest on runs that weren't added for it."]}}